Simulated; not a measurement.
{"formula": "Mo2N", "space_group": "I4_1/amd", "property": "phonon spectrum", "method": {"name": "harmonic phonons by finite displacements in r²SCAN", "program": "Our DFT code for the forces and phonopy 4.13 for the interpolation, with our own scripts for the force constants and sums", "known_error": "In our tests of r²SCAN, 11 of 136 crystals with a measured structure had an imaginary mode, and in 7 crystals whose lowest mode was at 20i to 73i cm⁻¹, VASP's lay within 9 cm⁻¹ of it."}, "notes": ["The force constants are from frozen waves at 4 distinct wavevectors, on a superlattice that is at least 8 Å across.", "The electrons are smeared by 0.15 eV, which weakens any anomaly that comes from the Fermi surface.", "The zone's boundary is listed only where a wave doubles the cell.", "In a metal an imaginary mode can depend on the functional: in our test on a compound without moments, one of about 70i cm⁻¹ in r²SCAN was a real 75 in PBEsol.", "The k-points can move a metal's low modes far: in our tests a denser mesh raised one by half in one metal, and made a large imaginary one real in another.", "A negative frequency is an imaginary one.", "Wavevectors q are in the reciprocal axes of the conventional cell.", "The remaining notes are on the crystal's structure and ground state.", "A real form can lie above another if it is made at high pressure or temperature. DFT can also misrank two forms, as r²SCAN puts rutile above anatase, and hcp Co above bcc."], "caution": "Some of these results are doubtful; see the notes after them.", "values": {"has_imaginary_modes": true, "most_imaginary_frequency_cm-1": -56, "most_imaginary_at": "q = (1/2, 1/2, 0)", "highest_frequency_cm-1": 630, "optical_frequencies_at_gamma_cm-1": [64, 107, 107, 176, 176, 179, 179, 219, 221, 367, 367, 369, 369, 586, 626], "frequencies_at_zone_boundary_cm-1": {"q = (1/2, 1/2, 0)": [-56, -56, 119, 119, 157, 157, 170, 170, 189, 189, 255, 255, 581, 581, 601, 601, 609, 609], "q = (1/2, 0, 1/2)": [18, 94, 134, 138, 151, 161, 164, 171, 182, 207, 236, 243, 318, 358, 597, 601, 611, 630], "q = (0, 0, 1)": [60, 60, 85, 85, 120, 120, 168, 168, 173, 173, 230, 230, 381, 381, 406, 406, 613, 613]}, "dispersion_cm-1": {"(ζ, 0, 0)": {"ζ = 0": [0, 0, 0, 64, 107, 107, 176, 176, 179, 179, 219, 221, 367, 367, 369, 369, 586, 626], "ζ = 1/4*": [65, 72, 91, 119, 133, 137, 173, 179, 187, 202, 219, 224, 340, 360, 496, 498, 589, 625], "ζ = 1/2*": [89, 104, 129, 139, 152, 155, 167, 171, 187, 196, 233, 241, 319, 356, 593, 605, 614, 625], "ζ = 3/4*": [85, 97, 98, 117, 137, 153, 163, 173, 192, 204, 221, 230, 368, 370, 507, 515, 608, 616], "ζ = 1": [60, 60, 85, 85, 120, 120, 168, 168, 173, 173, 230, 230, 381, 381, 406, 406, 613, 613]}, "(ζ, ζ, 0)": {"ζ = 0": [0, 0, 0, 64, 107, 107, 176, 176, 179, 179, 219, 221, 367, 367, 369, 369, 586, 626], "ζ = 1/8*": [45, 63, 88, 95, 110, 127, 181, 183, 194, 202, 210, 217, 398, 404, 404, 406, 587, 626], "ζ = 1/4*": [86, 89, 95, 103, 150, 153, 182, 184, 192, 204, 225, 236, 475, 486, 489, 495, 591, 622], "ζ = 3/8*": [35, 47, 108, 115, 159, 166, 175, 177, 177, 197, 245, 253, 551, 560, 566, 574, 598, 614], "ζ = 1/2": [-56, -56, 119, 119, 157, 157, 170, 170, 189, 189, 255, 255, 581, 581, 601, 601, 609, 609]}, "(0, 0, ζ)": {"ζ = 0": [0, 0, 0, 64, 107, 107, 176, 176, 179, 179, 219, 221, 367, 367, 369, 369, 586, 626], "ζ = 1/4*": [17, 17, 79, 84, 116, 116, 170, 170, 179, 179, 207, 212, 368, 368, 376, 376, 590, 627], "ζ = 1/2*": [42, 42, 98, 124, 124, 149, 162, 162, 171, 177, 177, 210, 373, 373, 389, 389, 598, 626], "ζ = 3/4*": [57, 57, 82, 121, 121, 124, 165, 165, 175, 175, 203, 227, 379, 379, 401, 401, 605, 621], "ζ = 1": [60, 60, 85, 85, 120, 120, 168, 168, 173, 173, 230, 230, 381, 381, 406, 406, 613, 613]}}, "density_of_states": {"bin_width_cm-1": 40, "percent_of_modes": [1, 6, 12, 10, 21, 11, 4, 0, 1, 4, 3, 2, 2, 3, 8, 9], "percent_imaginary": 1.5}, "mean_frequency_cm-1": null, "zero_point_energy_meV_per_atom": null, "vibrational_entropy_J_per_K_mol_atoms": null, "isochoric_heat_capacity_J_per_K_mol_atoms": null}, "structure": {"origin_choice": 2, "cell": {"a": 4.256, "c": 7.92}, "sites": [["Mo", "8e", 0, 0.25, 0.1389], ["N", "4a", 0, 0.75, 0.125]], "relaxed_in": "r²SCAN", "starting_structure": "a measured one from the Crystallography Open Database"}, "ground_state": {"method": "r²SCAN", "program": "our DFT code", "energy_above_hull_meV_per_atom": 44, "magnetic_order": "none"}, "notes_on_the_results": {"notes": ["There are imaginary modes at 1 of the 4 wavevectors that were calculated. The lowest calculated mode is 56i cm⁻¹ at q = (1/2, 1/2, 0). It has 100% of its kinetic energy on Mo, and moves the atoms mostly perpendicular to c. Mo moves furthest. So the crystal, as calculated, would distort at 0 K, unless zero-point motion prevents it. Heat can make such a structure stable, which harmonic phonons can't show. The interpolation between the waves goes down to 75i cm⁻¹, which may be its own error.", "The sums over the modes don't count as values, since they need every mode to be real. With every imaginary mode, which is 1.4% of all, taken as a real one of the same size, the sums over the zone give a mean frequency of 279 cm⁻¹, a zero-point energy of 51.9 meV per atom, and at 298 K an entropy of 26.2 and a heat capacity of 20.8 J/(K·mol of atoms). The lowest gap in the spectrum runs from 261 to 318 cm⁻¹.", "The dispersion's lines are in the reciprocal axes of the conventional cell, and run from Γ up to the wave that doubles the primitive cell. A point with * is interpolated, which is least sure for the lowest branches, and can make a real mode imaginary. On a superlattice under 10 Å across, a low mode with * can be off by half or more, as one was in our test of HfVGe. Here the interpolation may well make the lowest modes too soft.", "The remaining notes are on the crystal's structure and ground state.", "Another structure of this formula, one built by analogy with a form of Tc₂N, in space group P6_3/mmc, lies 25 meV per atom below the crystal."]}, "run_times": {"this_property": ["Our DFT code, r²SCAN single point (6 atoms, 1,152 k-points): 9 s on 4 vCPUs (AMD EPYC).", "Our DFT code, r²SCAN single point, 15 runs: from 12 s (6 atoms, 1,152 k-points) to 57 s (12 atoms, 576 k-points) on 16 vCPUs, summing to 7.5 min.", "phonopy, phonon spectrum and thermal properties from given force constants (6 atoms): 3 s on 4 vCPUs (Intel Xeon).", "phonopy, phonon density of states from given force constants (6 atoms): 2 s on 4 vCPUs (Intel Xeon).", "phonopy, phonon dispersion from given force constants (6 atoms): 1 s on 4 vCPUs (Intel Xeon).", "Together these used 2.0 vCPU-hours."]}}